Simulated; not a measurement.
{"formula": "ZrTiGa", "space_group": "P4/nmm", "property": "orbital make-up of the electronic states", "method": {"name": "r²SCAN, with Löwdin's projections of the states", "program": "our DFT code", "known_error": "In our tests on 61 crystals, our DFT code and VASP agreed within 0.05 eV on a centre and 1 point on a share nine times in ten, but another choice of orbitals often changes a share by 10 to 60% of itself, and typically moves a centre by 0.1 eV, or by 0.3 for an early metal's d and 0.7 for a metal's p."}, "notes": ["Our DFT code projects the states on free atoms' orbitals, made orthogonal by Löwdin's method, and our own script averages over energy, so counts and shares are approximate.", "A shell's centre is the mean energy of the middle 80% of its filled states, over all its element's atoms, and its marks are the means around their 10% and 90% points. Its count includes its share of the bonds, so a formally empty shell has one too.", "Energies are from the Fermi level, and states are counted down to −17 eV. A shell may have gaps between its marks, so its centre is a mean and needn't be a level. Weight in a distant band can pull a mark far out, and the centre too.", "Densities of states are of both spins, and are converged to about 5%, except beside narrow peaks and in dips. Those at the Fermi level are averaged over about 0.1 eV, so beside a steep edge they take in its tail.", "The rest of the states lies in shells that aren't named, such as most elements' outer s, or in no orbital, as between the atoms. Most metals' empty p shells aren't projected on, so their neighbours' counts and shares take in part of that weight.", "The remaining notes are on the crystal's structure and ground state.", "r²SCAN can give a metal moments that are too large, or that the real one lacks, and can choose the wrong order."], "caution": "The crystal's structure or ground state is in some doubt; see the notes after the results.", "values": {"filled_shells": {"Zr 4d": {"electrons_per_atom": 3.0, "centre_eV": -1.33, "lower_mark_eV": -4.6, "upper_mark_eV": -0.3}, "Ti 3d": {"electrons_per_atom": 2.9, "centre_eV": -1.2, "lower_mark_eV": -3.3, "upper_mark_eV": -0.3}, "Ga 4s": {"electrons_per_atom": 1.2, "centre_eV": -6.46, "lower_mark_eV": -7.4, "upper_mark_eV": -4.1}, "Ga 4p": {"electrons_per_atom": 2.6, "centre_eV": -1.86, "lower_mark_eV": -3.7, "upper_mark_eV": -0.6}}, "states_at_the_fermi_level_per_eV_per_atom": 0.66, "mean_states_per_eV_per_atom_in_ranges_from_the_fermi_level": {"−1.5 to 0 eV": 1.24, "−0.3 to 0 eV": 0.79, "0 to 0.3 eV": 0.66, "0 to 1.5 eV": 0.67}, "shares_at_the_fermi_level_percent": {"Zr 4d": 50, "Ti 3d": 35, "Ga 4p": 10, "the rest": 5}, "states_at_the_fermi_level_per_eV_per_atom_of_its_element": {"Zr 4d": 0.99, "Ti 3d": 0.69, "Ga 4s": 0.007, "Ga 4p": 0.2}}, "structure": {"origin_choice": 2, "cell": {"a": 3.877, "c": 7.467}, "sites": [["Zr", "2c", 0.25, 0.25, 0.3528], ["Ti", "2a", 0.75, 0.25, 0], ["Ga", "2c", 0.25, 0.25, 0.7364]], "relaxed_in": "r²SCAN", "starting_structure": "a calculated one from the Alexandria database"}, "ground_state": {"method": "r²SCAN", "program": "our DFT code", "energy_above_hull_meV_per_atom": 0, "magnetic_order": "ferromagnetic", "kind_of_order_is_decided_in_this_method": false}, "notes_on_the_results": {"notes": ["Within 1.5 eV of the Fermi level the density of states, per eV and atom and averaged over about 0.1 eV, is highest (1.57) at −0.85 eV. It stays above half of that from −1.53 to −0.18 eV, which reaches beyond those 1.5 eV. Within 1.5 eV of the Fermi level it is lowest (0.59) at +0.50 eV.", "The remaining notes are on the crystal's structure and ground state.", "The magnetic order is undecided, since the lowest states are too close to rank with confidence."]}, "run_times": {"this_property": ["Our DFT code, r²SCAN single point with density of states (6 atoms, 405 k-points, 2,601-point k-mesh for the density of states, spin-polarised): 19 s on 16 vCPUs (AMD EPYC)."]}}